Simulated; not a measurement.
{"title": "Si₂H₆(g) → Si₂H₅* + H*, at the two atoms of one dimer (bare Si and bare Si) on Si(001)-2×1, with one Ge atom just under the site", "sort": "dissociative adsorption", "process": "epitaxy on Si from the vapour, or its doping, pretreatment or contamination", "equation": "Si₂H₆(g) → Si₂H₅* + H*", "surface": "Si(001)-2×1, with one Ge atom just under the site: rows of dimers, eight to a cell. It is clean. The site is the two atoms of one dimer (Si and Si), which are bare. In the equation, * marks a group on the surface.", "molecules": ["disilane"], "series": [{"series": "dissociative adsorption, as a guest atom changes (reaction: Si₂H₆(g) → Si₂H₅* + H*; crystal: Si; face: (001)-2×1; cover of the other sites: none; at the two atoms of one dimer (bare Si and bare Si))", "what_changes": "a guest atom", "here": "with one Ge atom just under the site"}, {"series": "dissociative adsorption, as the reaction changes (crystal: Si; face: (001)-2×1; cover of the other sites: none; a guest atom: with one Ge atom just under the site; at the two atoms of one dimer (bare Si and bare Si))", "what_changes": "the reaction", "here": "Si₂H₆(g) → Si₂H₅* + H*"}], "method": {"slab": "The slab has 7 atomic layers, and was built at the bulk's r²SCAN+rVV10 lattice constants. Its lowest two layers are held, as is the underside's ending of H. The top's reconstruction and cover were chosen, and weren't tested against others. For this record DFT relaxed all but the 64 held atoms of the slab's 144 (GeSi₁₁₁H₃₂), in a periodic cell of 15.37 by 15.37 Å at 90° (2.36 nm²) that is 27.5 Å high.", "dft": "Plane-wave PAW DFT in our DFT code, with a cutoff of 510 eV (around which the plane waves fade out), the single k-point (0.25, 0.25), Gaussian smearing of 0.02 eV and a dipole correction. Each gas is one molecule in a box, at the same cutoff. Structures were converged on r²SCAN+rVV10's own forces, to 0.03 eV/Å unless a doubt says otherwise, by our optimiser, in which a learned potential only chooses the next point. Each energy is then a single point with a search for lower electronic states, magnetic ones included. The values in HSE06-D3(BJ), rev-vdW-DF2 and RPBE are such single points on r²SCAN+rVV10's structures, and not those methods' own minima or saddles. RPBE has no dispersion term, so can put a state that dispersion binds, as it does a large adsorbed molecule, far too high.", "search": "Paths were searched with the potential PET-MAD (PET-MAD-S 1.6, learned from r²SCAN without spin), with D3(BJ) added. From 2 choices of reacting atoms it relaxed 221 poses with the bonds half made, tried to climb from 35 of them to saddles, and drove the bonds from 20 other starts, and found 16 paths, repeats included. Some of those tries were on this slab with its other bare atoms of group IV capped by H, since the potential can let them catch the fragments. A saddle from there was only a first guess on the bare slab. 3 of the lowest paths were then tried in DFT. The record gives one that runs downhill from the gas if there is one, and otherwise the lowest, preferring those without side reactions. Each saddle has a negative curvature in DFT, and was followed down on both sides. A lower path, or another reaction altogether, may exist. Any barrier between the gas and the path's start wasn't searched for in DFT.", "zero_point_terms": "They are harmonic, from the vibrations of 14 atoms at and around the reacting bonds, with all the others held. Each is for r²SCAN+rVV10's own states, and needn't suit a method whose value is between others.", "warnings": "The optimiser's points go through the program's interface for dynamics, which can warn of a trajectory's energy whenever the search jumps to an unrelated structure. A real change of electronic state at a given structure shows against its single point, and is then listed as a doubt."}, "known_errors": ["This sort of step missed our check against measurements. Against 3 measured activation energies of hydrides' and HCl's sticking on Si(001) and Ge(001), with zero-point terms added and the lowest of our mechanisms for each, r²SCAN+rVV10 was off by 0.33 eV on average (98% of their mean size), and too low in each. On the same structures the error was 0.26 eV (77%) in HSE06-D3(BJ), 0.21 eV (62%) in rev-vdW-DF2, 0.19 eV (57%) in RPBE. An apparent activation energy of sticking is only a rough measure of the saddle's energy from the gas.", "In 94 random steps of this kind, a second search with two to four times the tries found a path more than 0.1 eV lower, or one with no barrier, in 6, where barriers averaged 1.0 eV. Six slower ones hadn't ended, and neither search can find a mechanism that wasn't among its routes.", "On our structures, mostly of non-metals, VASP's single points repeated 133 of r²SCAN+rVV10's barriers to 0.008 eV on average (1% of their mean size), and 159 reaction energies to 0.012 eV (1%). A finer k-mesh moved such values by under 0.01 eV on average (under 1%), and by 0.17 eV at most.", "Energies are electronic ones, extrapolated to no smearing, with no zero-point, thermal or entropy terms and no spin–orbit coupling. They hold for this slab and coverage, and the slab's size wasn't varied for this case."], "reacting_bonds": {"site_and_mechanism": "Si₂H₅ goes to a surface Si atom and H to the other", "bonds_to_form": ["Si146–Si11", "H147–Si12"], "bonds_to_break": ["Si146–H147"]}, "outcome": "One saddle was found on the path.", "values": [{"quantity": "barrier", "definition": "The energy of the saddle less that of the adsorbed complex. The path itself starts 0.06 eV above the latter, and no barrier between those two was calculated.", "eV": {"r²SCAN+rVV10": 0.16, "HSE06-D3(BJ)": 0.22, "rev-vdW-DF2": 0.24, "RPBE": 0.16}, "agreement": "The slab's 3 methods with dispersion span 0.08 eV, or 50% of r²SCAN+rVV10's value.", "zero_point_term_to_add_eV": {"r²SCAN+rVV10": -0.02}}, {"quantity": "saddle's energy from the gas", "definition": "The energy of the saddle less that of the reactants apart. It's negative where the saddle lies below the gas's level.", "eV": {"r²SCAN+rVV10": -0.48, "HSE06-D3(BJ)": -0.62, "rev-vdW-DF2": -0.36, "RPBE": 0.3}, "agreement": "The slab's 3 methods with dispersion agree on the sign, and span 0.26 eV, or 54% of r²SCAN+rVV10's value. RPBE, without dispersion, has the opposite sign to r²SCAN+rVV10.", "zero_point_term_to_add_eV": {"r²SCAN+rVV10": 0.0}}, {"quantity": "reverse barrier", "definition": "The energy of the saddle less that of the path's end.", "eV": {"r²SCAN+rVV10": 2.09, "HSE06-D3(BJ)": 2.09, "rev-vdW-DF2": 1.95, "RPBE": 1.91}, "agreement": "The slab's 3 methods with dispersion span 0.14 eV, or 7% of r²SCAN+rVV10's value.", "zero_point_term_to_add_eV": {"r²SCAN+rVV10": -0.04}}, {"quantity": "largest rise", "definition": "Each method's own largest rise from one state to a later one, between the reactants and the products, among the states that it calculated. In r²SCAN+rVV10 it's from the adsorbed complex to the saddle.", "eV": {"r²SCAN+rVV10": 0.16, "HSE06-D3(BJ)": 0.22, "rev-vdW-DF2": 0.24, "RPBE": 0.3}, "agreement": "The slab's 3 methods with dispersion span 0.08 eV, or 50% of r²SCAN+rVV10's value.", "zero_point_term_to_add_eV": {"r²SCAN+rVV10": -0.02}}, {"quantity": "adsorption energy", "definition": "The energy of the adsorbed complex less that of the reactants apart. It's negative where the gas binds, before it reacts. Only places near the reacting sites were searched.", "eV": {"r²SCAN+rVV10": -0.64, "HSE06-D3(BJ)": -0.84, "rev-vdW-DF2": -0.61, "RPBE": 0.14}, "agreement": "The slab's 3 methods with dispersion agree on the sign, and span 0.23 eV, or 36% of r²SCAN+rVV10's value. RPBE, without dispersion, has the opposite sign to r²SCAN+rVV10.", "zero_point_term_to_add_eV": {"r²SCAN+rVV10": 0.02}}, {"quantity": "reaction energy", "definition": "The energy of the path's end less that of the reactants apart. It's negative where the step releases energy. The product is the minimum in which this path ends, and may not be the lowest.", "eV": {"r²SCAN+rVV10": -2.57, "HSE06-D3(BJ)": -2.71, "rev-vdW-DF2": -2.32, "RPBE": -1.61}, "agreement": "The slab's 3 methods with dispersion agree on the sign, and span 0.39 eV, or 15% of r²SCAN+rVV10's value. RPBE, without dispersion, has the same sign as r²SCAN+rVV10.", "zero_point_term_to_add_eV": {"r²SCAN+rVV10": 0.04}}], "rate_constants": {"about": "log₁₀ of rates in s⁻¹ over one saddle at one site, by harmonic transition-state theory. Each takes its method's energies, and r²SCAN+rVV10's quantum vibrations of the atoms that the zero-point terms cover, with those under 50 cm⁻¹ raised to that. The spread is that of the methods with dispersion. It isn't the whole error, since tunnelling, other paths, anharmonic motion and the other atoms' entropy are left out. None is given where a barrier is too low for the theory, or from a molecule that the method binds by under 3kT. They haven't been checked against measurements, and aren't rates of growth or etching.", "tables": [{"of": "From the gas over the saddle. It's for a free site and an ideal gas at 1 Torr, and holds while adsorbed molecules mostly desorb again. None is given where they would mostly fill the site.", "rates": [{"celsius": 400, "log10_per_second": {"r²SCAN+rVV10": 4.2, "HSE06-D3(BJ)": null, "rev-vdW-DF2": 3.3, "RPBE": -1.6}}, {"celsius": 600, "log10_per_second": {"r²SCAN+rVV10": 3.5, "HSE06-D3(BJ)": 4.3, "rev-vdW-DF2": 2.9, "RPBE": -1.0}, "spread_in_decades": 1.4}, {"celsius": 800, "log10_per_second": {"r²SCAN+rVV10": 3.1, "HSE06-D3(BJ)": 3.8, "rev-vdW-DF2": 2.6, "RPBE": -0.5}, "spread_in_decades": 1.2}, {"celsius": 1000, "log10_per_second": {"r²SCAN+rVV10": 2.9, "HSE06-D3(BJ)": 3.5, "rev-vdW-DF2": 2.4, "RPBE": -0.2}, "spread_in_decades": 1.1}]}, {"of": "From the adsorbed complex over the saddle. The molecule can desorb instead, so this doesn't rank gases by how readily they react.", "rates": [{"celsius": 400, "log10_per_second": {"r²SCAN+rVV10": 10.5, "HSE06-D3(BJ)": 10.1, "rev-vdW-DF2": 9.9, "RPBE": null}, "spread_in_decades": 0.6}, {"celsius": 600, "log10_per_second": {"r²SCAN+rVV10": 10.7, "HSE06-D3(BJ)": 10.4, "rev-vdW-DF2": 10.3, "RPBE": null}, "spread_in_decades": 0.4}, {"celsius": 800, "log10_per_second": {"r²SCAN+rVV10": 10.9, "HSE06-D3(BJ)": 10.6, "rev-vdW-DF2": 10.5, "RPBE": null}, "spread_in_decades": 0.4}, {"celsius": 1000, "log10_per_second": {"r²SCAN+rVV10": 11.0, "HSE06-D3(BJ)": 10.7, "rev-vdW-DF2": 10.6, "RPBE": null}, "spread_in_decades": 0.4}]}, {"of": "Backwards from the path's end over the saddle.", "rates": [{"celsius": 400, "log10_per_second": {"r²SCAN+rVV10": -2.6, "HSE06-D3(BJ)": -2.6, "rev-vdW-DF2": -1.6, "RPBE": -1.3}, "spread_in_decades": 1.0}, {"celsius": 600, "log10_per_second": {"r²SCAN+rVV10": 1.0, "HSE06-D3(BJ)": 0.9, "rev-vdW-DF2": 1.7, "RPBE": 2.0}, "spread_in_decades": 0.8}, {"celsius": 800, "log10_per_second": {"r²SCAN+rVV10": 3.2, "HSE06-D3(BJ)": 3.2, "rev-vdW-DF2": 3.8, "RPBE": 4.0}, "spread_in_decades": 0.6}, {"celsius": 1000, "log10_per_second": {"r²SCAN+rVV10": 4.7, "HSE06-D3(BJ)": 4.7, "rev-vdW-DF2": 5.2, "RPBE": 5.4}, "spread_in_decades": 0.5}]}]}, "notes": ["Where two minima follow each other on the path, the saddle between them wasn't located. They can differ in conformation or in bonding.", "HSE06-D3(BJ)'s values are less sure, since the program warned of the surface before the step, the saddle, the path's end and the adsorbed complex (dispersion reference change)."], "states": {"about": "All of these are r²SCAN+rVV10's, unless a key names another method. An atom's number is its place in the cell, and a bonded neighbour is any atom within about 1.3 times the sum of the covalent radii, which at a saddle can be a mere contact. Energies count from the surface before the step, with any arriving gas far away. An imaginary wavenumber is from DFT's curvature along a direction that the optimiser's model gave, so its size is a lower limit. Stiff vibrations are the harmonic ones above 1300 cm⁻¹, of the atoms around the reacting bonds alone. Bader's charges are left out where their basins were doubtful, and on a slab with covalent bonds between like atoms, where their signs can mislead. Löwdin's are on another scale, and are too positive by the electrons that their orbitals miss, as their mean shows. A slab's gap and edges are those of the whole thin slab at its k-points, surface states and underside included, so they aren't the material's own. Those points omit Γ, so they can overstate even the slab's gap, and serve only to compare states. Where a molecule has no bound empty level, its LUMO is a state of its box. The dipole is the whole cell's, and is positive where its positive end is on top.", "in_order": [{"state": "the surface before the step", "is": "a minimum", "bonded_neighbours_Å": {"Si11": "Si12 2.34, Si27 2.39, Ge23 2.44", "Si12": "Si28 2.33, Si24 2.34, Si11 2.34"}, "loewdin_charges_e": {"Si11": -0.09, "Si12": 0.24, "mean of all atoms": 0.04}, "gap_eV": {"r²SCAN+rVV10": 0.59, "HSE06-D3(BJ)": 0.97}, "band_edges_from_the_vacuum_eV": {"r²SCAN+rVV10": {"highest_filled": -5.35, "lowest_empty": -4.76}, "HSE06-D3(BJ)": {"highest_filled": -5.51, "lowest_empty": -4.54}}, "dipole_e_Å": -0.33}, {"state": "the arriving gas", "is": "a molecule of Si₂H₆", "lengths_Å": {"Si146–H147": 1.48}, "stiff_vibrations_per_cm": [2209, 2214, 2215, 2216, 2224, 2225], "bonded_neighbours_Å": {"Si146": "H149 1.48, H148 1.48, H147 1.48, Si145 2.34", "H147": "Si146 1.48"}, "loewdin_charges_e": {"Si146": 0.4, "H147": -0.07, "mean of all atoms": 0.05}, "homo_lumo_gap_eV": {"r²SCAN+rVV10": 7.19, "HSE06-D3(BJ)": 7.45}}, {"state": "the adsorbed complex", "is": "a minimum off the path, the lowest that was found with the gas whole, which may lie at another site", "energy_eV": -0.64, "lengths_Å": {"Si146–H147": 1.48, "H149–Si10": 1.78, "Si146–Si10": 3.11}, "stiff_vibrations_per_cm": [1824, 2211, 2219, 2227, 2229, 2252], "bonded_neighbours_Å": {"Si10": "H149 1.78, Si22 2.35, Si26 2.35, Si9 2.40", "Si146": "H147 1.48, H148 1.48, H149 1.56, Si145 2.34", "H147": "Si146 1.48", "H149": "Si146 1.56, Si10 1.78"}, "loewdin_charges_e": {"Si10": 0.24, "Si146": 0.5, "H147": -0.06, "H149": -0.08, "mean of all atoms": 0.04}, "gap_eV": {"r²SCAN+rVV10": 0.62, "HSE06-D3(BJ)": 1.0}, "dipole_e_Å": 0.03, "other_bonds_since_the_reactants": "Si10–H149 formed"}, {"state": "the path's start", "is": "a minimum", "energy_eV": -0.57, "lengths_Å": {"Si146–Si11": 4.14, "H147–Si12": 2.99, "Si146–H147": 1.48}, "other_bonds_since_the_reactants": "Si15–H152 formed"}, {"state": "intermediate 1", "is": "a minimum", "energy_eV": -0.55, "lengths_Å": {"Si146–Si11": 3.36, "H147–Si12": 1.77, "Si146–H147": 1.57}}, {"state": "the saddle", "is": "a saddle", "energy_eV": -0.48, "lengths_Å": {"Si146–Si11": 2.93, "H147–Si12": 1.63, "Si146–H147": 1.69}, "angles_deg": {"H147–Si146–Si11": 78, "Si146–H147–Si12": 119}, "imaginary_wavenumber_per_cm": 138, "stiff_vibrations_per_cm": [1646, 1727, 2142, 2196, 2219, 2234], "bonded_neighbours_Å": {"Si11": "Si27 2.36, Si12 2.40, Ge23 2.43", "Si12": "H147 1.63, Si28 2.34, Si24 2.37, Si11 2.40, Si146 2.86", "Si146": "H149 1.48, H148 1.49, H147 1.69, Si145 2.33, Si12 2.86", "H147": "Si12 1.63, Si146 1.69"}, "loewdin_charges_e": {"Si11": -0.16, "Si12": 0.22, "Si146": 0.47, "H147": -0.05, "mean of all atoms": 0.04}, "gap_eV": {"r²SCAN+rVV10": 0.64, "HSE06-D3(BJ)": 1.02}, "dipole_e_Å": 0.03, "other_bonds_since_the_reactants": "Si15–H152 formed"}, {"state": "the path's end", "is": "a minimum", "energy_eV": -2.57, "lengths_Å": {"Si146–Si11": 2.34, "H147–Si12": 1.49, "Si146–H147": 3.91}, "stiff_vibrations_per_cm": [1794, 2154, 2178, 2190, 2209, 2220], "bonded_neighbours_Å": {"Si11": "Si146 2.34, Si27 2.35, Si12 2.40, Ge23 2.40", "Si12": "H147 1.49, Si28 2.36, Si24 2.37, Si11 2.40", "Si146": "H148 1.49, H149 1.49, Si11 2.34, Si145 2.35", "H147": "Si12 1.49"}, "loewdin_charges_e": {"Si11": 0.05, "Si12": 0.16, "Si146": 0.27, "H147": -0.04, "mean of all atoms": 0.04}, "gap_eV": {"r²SCAN+rVV10": 0.64, "HSE06-D3(BJ)": 1.02}, "dipole_e_Å": 0.02, "other_bonds_since_the_reactants": "Si15–H152 formed"}]}, "structures": {"about": "Positions in Å of the reacting groups and the atoms that hold them, with the vacuum along +z. The slab is periodic in its plane, so two bonded atoms may be printed a cell apart. The minima and saddles are r²SCAN+rVV10's.", "the path's start": "Si11 8.31 7.74 15.30; Si12 10.54 7.72 14.55; Si15 8.60 11.52 14.69; Ge23 7.75 5.87 13.84; Si24 11.42 5.68 13.81; Si27 7.82 9.51 13.77; Si28 11.44 9.73 13.81; Si145 8.47 11.58 17.64; Si146 10.09 10.01 18.28; H147 10.60 9.18 17.16; H148 11.19 10.76 18.92; H149 9.45 9.11 19.28; H150 7.21 11.53 18.43; H151 8.94 12.98 17.54; H152 7.83 11.26 16.24", "the saddle": "Si11 8.34 7.82 15.18; Si12 10.69 7.75 14.72; Si15 8.65 11.49 14.66; Ge23 7.75 5.86 13.86; Si24 11.42 5.67 13.83; Si27 7.82 9.55 13.66; Si28 11.42 9.73 13.70; Si145 8.52 10.19 17.61; Si146 10.11 8.49 17.42; H147 11.20 7.97 16.25; H148 11.34 8.91 18.15; H149 9.61 7.22 18.00; H150 7.31 9.61 18.24; H151 9.01 11.38 18.34; H152 8.00 10.83 16.29", "the path's end": "Si11 8.49 7.76 14.99; Si12 10.90 7.72 14.96; Si15 8.68 11.53 14.70; Ge23 7.77 5.80 13.81; Si24 11.41 5.72 13.81; Si27 7.84 9.60 13.67; Si28 11.42 9.69 13.78; Si145 7.00 10.48 17.12; Si146 7.57 8.20 17.10; H147 11.38 7.73 16.37; H148 8.45 7.89 18.25; H149 6.26 7.51 17.29; H150 5.76 10.75 16.34; H151 6.94 11.15 18.44; H152 8.08 11.34 16.40"}, "run_times": ["relaxations with the learned potential PET-MAD and D3(BJ) (144 atoms): 29 s on 8 vCPUs (Intel Xeon).", "r²SCAN+rVV10 relaxation in our DFT code, with the learned potential PET-MAD choosing the steps, 5 runs (144 to 152 atoms): 48 to 109 s each on 16 vCPUs (AMD EPYC).", "r²SCAN+rVV10 single point in our DFT code, with a search for lower electronic states, 9 runs (144 to 152 atoms): 122 to 182 s each on 16 vCPUs (AMD EPYC).", "search for the step's paths with the learned potential PET-MAD and D3(BJ), 2 runs (152 to 166 atoms): 3,171 to 6,110 s each on 16 vCPUs (AMD EPYC).", "r²SCAN+rVV10 relaxation of a molecule in our DFT code, with the learned potential PET-MAD choosing the steps (8 atoms): 16 s on 8 vCPUs (AMD EPYC).", "r²SCAN+rVV10 single point of a molecule in our DFT code, with a search for lower electronic states (8 atoms): 25 s on 8 vCPUs (AMD EPYC).", "r²SCAN+rVV10 search for saddles and their ends in our DFT code, with the learned potential PET-MAD choosing the steps (152 atoms): 1,214 s on 16 vCPUs (AMD EPYC).", "rev-vdW-DF2 single point of a molecule in our DFT code, with a search for lower electronic states (8 atoms): 11 s on 8 vCPUs (AMD EPYC).", "RPBE single point of a molecule in our DFT code, with a search for lower electronic states (8 atoms): 6 s on 8 vCPUs (AMD EPYC).", "HSE06-D3(BJ) single point of a molecule in our DFT code, with a search for lower electronic states (8 atoms): 13 s on 8 vCPUs (AMD EPYC).", "rev-vdW-DF2 single point in our DFT code, with a search for lower electronic states (144 atoms): 91 s on 16 vCPUs (AMD EPYC).", "RPBE single point in our DFT code, with a search for lower electronic states (144 atoms): 46 s on 16 vCPUs (AMD EPYC).", "HSE06-D3(BJ) single point in our DFT code, with a search for lower electronic states (144 atoms): 23 s on one H200.", "rev-vdW-DF2 single points on 3 structures in our DFT code, with a search for lower electronic states (152 atoms): 256 s on 16 vCPUs (AMD EPYC).", "RPBE single points on 3 structures in our DFT code, with a search for lower electronic states (152 atoms): 169 s on 16 vCPUs (AMD EPYC).", "HSE06-D3(BJ) single points on 3 structures in our DFT code, with a search for lower electronic states (152 atoms): 60 s on one H200.", "r²SCAN+rVV10 force constants by finite differences in our DFT code, 4 runs (144 to 152 atoms): 340 to 1,189 s each on 16 vCPUs (AMD EPYC).", "r²SCAN+rVV10 force constants by finite differences in our DFT code (8 atoms): 80 s on 8 vCPUs (AMD EPYC)."]}